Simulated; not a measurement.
{"fragment": "Cl", "formula": "Cl", "covered_by": "Cl*, 4 in the cell, or 3.5 a nm²", "face": "NiSi(111)", "about": "Part of a network of reactions for the thermal atomic layer deposition of NiSi on itself. The slab was cut from the crystal at rev-vdW-DF2's lattice (a = 5.156, b = 3.364, c = 5.600 Å), and is 8.2 Å thick, with its lowest 57% of atoms held and Ni and Si outermost. In rev-vdW-DF2 it had the lowest surface energy, by only 1 to 3%, of 39 endings of 9 low-index faces that aren't polar, each in its smallest cell, at chemical potentials midway between those of the film's equilibria with its two neighbouring solids. In rev-vdW-DF2's tests of this slab with Cl, CO and an adatom, a finer k-mesh than the energies' moved an energy of adsorption by up to 0.01 eV (0.8%), a wider cell (where the site was the same) by 0.009 eV (0.7%), and more held layers by 0.03 eV (2.3%), where the percentages are of those energies' mean size.", "method": "Plane-wave PAW DFT in our DFT code. rev-vdW-DF2 made the structures and vibrations, from starts that learned potentials proposed, and r²SCAN+rVV10, optB88-vdW and RPBE are single points on those structures. optB88-vdW is close kin to rev-vdW-DF2, so their agreement shows little. RPBE has no dispersion, so it binds large fragments too weakly, to the slab and to each other. A star marks what is adsorbed. Energies are electronic, with no zero-point energy unless they say so. PET-MAD ran with D3 dispersion. The slab is Ni42Si48, with its lowest 51 atoms held, in a cell of 1.16 nm² by 22.5 Å, with a dipole correction. Its k-mesh is 2×2 shifted for structures and 3×3 shifted for energies, which are extrapolated from a Gaussian smearing of 0.2 eV. Each energy had a search for lower electronic states. rev-vdW-DF2's also tested for a magnet, and the other methods have spin only where it found one. In a bond or a structure the slab's atoms are marked (s) and the layer's (l), and z is from the slab's highest atom under the layer alone. Atoms count as bonded within 1.22 times the sum of their covalent radii plus 0.1 Å, and hollows of different stacking aren't told apart. Wavenumbers are with the slab held still, so by the reduced mass the stretch of a bond to one of its atoms is too low, by up to about half where that atom is much the lighter. The layer is held still too, so the stretch of a heavy atom's bond to one of its light atoms can be several times too low. The layer's copies are spectators, and whatever the equation names is added to them. Every structure has that same count, which stay whole on the slab but are arranged anew, and its energy is taken against the layer alone, as its own search arranged it, which needn't be the lowest way. What is added can squeeze the spectators into the rest of a small cell, which can cost more than on a wide face at this coverage. Only a metal atom that is added, bare or in a complex, may bond to spectators, and not if one of its ligands is their like. Any other bond to one counts as another species, and so as another step. Whether such a layer would form, or last at a process's temperature, isn't tested here.", "the_layer_alone_in_rev-vdW-DF2": {"copies_by_their_bonds": {"Cl to 1 Si": 4}}, "known_errors": ["Against 9 binding energies of H, O and small molecules on Ru, Rh and Ir, derived from measurements, the mean absolute error was 0.33 eV (29% of the mean size) in rev-vdW-DF2, 0.49 (43%) in r²SCAN+rVV10, 0.33 (29%) in optB88-vdW and 0.29 (25%) in RPBE. In rev-vdW-DF2, all of them were too strong. RPBE's error is mostly that of NH₃ and two alkanes, which it binds too weakly or not at all. In rev-vdW-DF2, 7 differences between them of over 0.2 eV (0.61 on average) were 25% off, and 100% had the right sign. So rev-vdW-DF2 missed our pass mark (0.2 eV and 25%, with differences under 50% off and 85% right in sign). Trends between faces are barely tested. No measured case had a halogen, a precursor or a large ligand, or was on Mo or a compound.", "That check is of clean faces. Among spectators only two values were checked, water's binding among O on Ru and CO's barrier to burning among O on Rh (with 0.44 of a layer, against the measured 0.5), and the mean absolute error was 0.18 eV (20% of the mean size) in rev-vdW-DF2, 0.33 (37%) in r²SCAN+rVV10, 0.18 (21%) in optB88-vdW and 0.27 (30%) in RPBE. These are too few for a pass.", "A lower arrangement may exist. A fragment that is no step's reactant has seldom had such a start.", "Of 161 random states and tops on covered faces, a search twice as long from another seed found one lower by over 0.1 eV for 29 (18%), by 1.12 eV at most, and only a higher one for 25. It found one for 1 of the 2 that had none.", "In 14 random cases with no spin in the narrower cells, VASP's r²SCAN+rVV10 gave the saddles' heights over their two ends within 0.008 eV of this program's on average (1.0% of their mean size), and 0.04 eV at worst."], "search": "The learned potential PET-MAD relaxed 62 starts, and then 32 changes to the lowest. Another learned potential relaxed the lowest again. DFT relaxed 4 of the proposed structures.", "reaction": "Cl(g) → Cl*", "its_energy_eV": {"covered": {"rev-vdW-DF2": -3.32, "r²SCAN+rVV10": -3.42, "optB88-vdW": -3.31, "RPBE": -2.79, "range": "0.63 eV, 20% of their mean size (0.11 eV without RPBE)", "signs": "agree"}, "clean": {"rev-vdW-DF2": -3.84, "r²SCAN+rVV10": -3.98, "optB88-vdW": -3.82, "RPBE": -3.45}}, "rise_from_the_clean_face_eV": {"rev-vdW-DF2": 0.51, "r²SCAN+rVV10": 0.55, "optB88-vdW": 0.51, "RPBE": 0.65, "range": "0.14 eV, 25% of their mean size (0.04 eV without RPBE)", "signs": "agree"}, "in_rev-vdW-DF2": {"bonded": "Cl to 1 Si", "bonded_on_the_clean_face": "Cl to 1 Si", "bonds_to_the_slab_Å": {"Cl1–Si(s)": [2.11]}, "bader_charge_e": -0.72, "work_function_eV": {"the_layer_alone": 5.4, "with_it": 5.47}, "to_the_nearest_spectators_Å": ["Cl1–Cl(l) 3.48", "Cl1–Cl(l) 3.52", "Cl1–Cl(l) 5.04"], "structure_Å": "Cl1 0.00 0.00 1.86; Si(s) 0.68 -0.17 -0.13; Cl(l) 1.86 2.94 2.05; Cl(l) 0.11 -3.51 2.01; Cl(l) -5.04 -0.12 2.04"}, "run_times": ["a search for a fragment's layers with the learned potential PET-MAD (106 atoms): 2,197 s on 16 vCPUs (AMD EPYC).", "anneals by molecular dynamics, and relaxations with a learned potential, and not DFT (94 atoms): 143 s on one shared H100.", "relaxations with a learned potential, and not DFT, 2 runs (94 to 95 atoms): 1 s each on one shared H100.", "rev-vdW-DF2 relaxation of a slab in our DFT code, 9 runs (94 to 95 atoms): 54 to 162 s each on 16 vCPUs (AMD EPYC, Intel Xeon).", "rev-vdW-DF2 single point on a slab in our DFT code, with a search for lower electronic states, 4 runs (94 to 95 atoms): 56 to 708 s each on 16 vCPUs (AMD EPYC, Intel Xeon).", "a search for a fragment's poses with the learned potential PET-MAD (91 atoms): 114 s on 16 vCPUs (AMD EPYC).", "a search for a fragment's poses among spectators with the learned potential PET-MAD (95 atoms): 169 s on 16 vCPUs (AMD EPYC).", "r²SCAN+rVV10 single point on a slab in our DFT code, with a search for lower electronic states, 2 runs (94 to 95 atoms): 191 to 391 s each on 16 vCPUs (Intel Xeon).", "optB88-vdW single point on a slab in our DFT code, with a search for lower electronic states, 2 runs (94 to 95 atoms): 46 to 49 s each on 16 vCPUs (AMD EPYC).", "RPBE single point on a slab in our DFT code, with a search for lower electronic states, 2 runs (94 to 95 atoms): 113 to 119 s each on 16 vCPUs (Intel Xeon).", "rev-vdW-DF2 force constants of an adsorbate by finite differences in our DFT code (95 atoms): 85 s on 16 vCPUs (AMD EPYC)."]}